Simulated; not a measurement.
{"formula": "K2Ce2US6", "space_group": "C2/m", "property": "relaxed structure and formation energy", "method": {"name": "r²SCAN+rVV10", "program": "dft", "known_error": "On compounds of Pa to Cm in our tests, with or without rVV10, it missed over 50 measured formation enthalpies by 0.07 to 0.08 eV per atom and 147 volumes by 2.2% on average. Its competing phases and elements may have used any of our builds. Put on one zero, their energies agreed within 0.13 meV per atom in nine of ten, but about one magnetic run in fifty ended in another state."}, "notes": ["A learned potential took the relaxation's first steps, and DFT finished it. No distortion of lower symmetry was looked for, except any that an order of spins or orbitals brings, so the crystal may be unstable against one.", "The values with spin–orbit coupling rest on a further run, with no atom moved and the spins started along c. All the others leave it out. With Pa to Cm we haven't tested the coupling's effect on the formation energy against measurement, and it can differ much between functionals and between programs.", "The hull is built from a list of measured and predicted phases of these elements, in the same method. Most of those were relaxed by a learned potential and then loosely by DFT, which in a few left the potential's cell as it was.", "In our tests the cohesive energies of Th to Cm missed by up to 1 eV per atom.", "A label such as S1 counts that element's sites, in the structure's order.", "The formation energy is relative to bcc K, fcc Ce, α-U and orthorhombic S₈.", "Our list of phases has no other structure of this formula, so none was compared.", "r²SCAN leaves the 4f electron of trivalent Ce at the Fermi level, which can make an insulator a metal. A partly filled 4f shell has several states in r²SCAN, and a calculation can end in one that is up to 0.1 eV per atom above the lowest.", "A partly filled 5f shell has several states in r²SCAN, and a calculation can end in one that is up to 0.1 eV per atom above the lowest, with another gap and another ranking of the magnetic orders.", "The moments on uranium are the spins alone, without the orbital moment, which opposes the spin and is usually as large or larger. The real moments on uranium, and their order, may be quite different, or they may vanish.", "Uranium has no stable isotope, so this crystal is radioactive.", "Its gap is called direct or indirect in the zone of the magnetic cell, which is twice as large as the crystal's primitive cell and folds its bands. r²SCAN puts the filled 5f levels of uranium too high and the empty ones too low, so the real gap may be much wider than r²SCAN's.", "r²SCAN+rVV10 can choose the wrong magnetic order, or give one to a crystal that really has none.", "The moment on Ce is the spin alone, without the orbital moment, which opposes the spin and is usually larger."], "caution": "Some of these results are doubtful; see the notes after them.", "structure": {"cell": {"a": 7.228, "b": 12.443, "c": 7.693, "beta": 108.39}, "sites": [["K", "4g", 0, 0.1699, 0], ["Ce", "4h", 0, 0.3342, 0.5], ["U", "2c", 0, 0, 0.5], ["S", "4i", 0.2472, 0, 0.2988], ["S", "8j", 0.2263, 0.1623, 0.7011]], "relaxed_in": "r²SCAN+rVV10", "before_relaxation": {"source": "a calculated one from the Alexandria database", "space_group": "C2/m", "cell": {"a": 7.172, "b": 12.334, "c": 7.857, "beta": 107.73}, "sites": [["K", "4g", 0, 0.1688, 0], ["Ce", "4h", 0, 0.3346, 0.5], ["U", "2c", 0, 0, 0.5], ["S", "4i", 0.2528, 0, 0.3033], ["S", "8j", 0.2256, 0.1633, 0.6958]]}}, "values": {"formation_energy_eV_per_atom": -2.02, "energy_above_hull_meV_per_atom": 49, "cohesive_energy_eV_per_atom": 5.2, "band_gap_eV": 0.29, "gap_is_direct": true, "least_direct_gap_eV": 0.29, "density_g_per_cm3": 3.99, "volume_Å3_per_atom": 29.84, "magnetic_order": "antiferromagnetic", "kind_of_order_is_decided_in_this_method": true, "net_moment_μB_per_formula_unit": 0.0, "formation_energy_with_spin_orbit_eV_per_atom": -2.02, "band_gap_with_spin_orbit_eV": 0.28, "dimensions_of_bonding": 3, "is_polar": false, "nearest_neighbours_Å": {"U–S": 2.71, "Ce–S": 2.84, "K–S": 3.22}, "neighbours": {"K": "6 S (4 at 3.22 and 2 at 3.27 Å) [KS₆ octahedron, angles 76 to 101°]", "Ce": "6 S (2 at 2.84, 2 at 2.86 and 2 at 2.87 Å) [CeS₆ octahedron, angles 81 to 97°]", "U": "6 S (2 at 2.71 and 4 at 2.75 Å) [US₆ octahedron, angles 85 to 95°]", "S1": "1 U at 2.71 Å, 2 Ce at 2.86 Å and 2 K at 3.22 Å", "S2": "1 U at 2.75 Å, 2 Ce at 2.84 and 2.87 Å and 2 K at 3.22 and 3.27 Å"}, "lowest_mixture_of_other_formulas": [{"formula": "KCeS2", "space_group": "R-3m", "share_of_atoms": 0.364, "formation_energy_eV_per_atom": -2.144, "structure_is_from": "the Materials Project"}, {"formula": "Ce2US5", "space_group": "Pnma", "share_of_atoms": 0.364, "formation_energy_eV_per_atom": -2.235, "structure_is_from": "the Materials Project"}, {"formula": "K2US3", "space_group": "C2/m", "share_of_atoms": 0.273, "formation_energy_eV_per_atom": -1.746, "structure_is_by_analogy": true}], "energy_above_that_mixture_meV_per_atom": 49}, "notes_on_the_results": {"notes": ["Through its 6 S, Ce shares edges with 3 Ce and 3 U. Through its 6 S, U shares edges with 6 Ce. That count leaves out K.", "In its magnetic order, a distortion strains the crystal by up to 0.2%, which is averaged out in the structure that is given.", "Spin–orbit coupling changes the gap by at most a third, and on average narrows the direct gaps by under a third of the least one, so the bands are taken not to be inverted by it."]}, "run_times": {"relaxation_and_ground_state": ["The learned potential PET-OMat, first guess at the structure, which DFT may not use (11 atoms): 15 s on 4 vCPUs (AMD EPYC).", "r²SCAN+rVV10 single point (11 atoms, 30 k-points, spin-polarised): 3.0 min on 4 vCPUs (Intel Xeon).", "r²SCAN+rVV10 single point, 13 runs (spin-polarised): from 29 s (22 atoms, 32 k-points, light settings) to 5.9 min (11 atoms, 192 k-points) on 16 vCPUs, summing to 35 min.", "r²SCAN+rVV10 relaxation (11 atoms, 135 k-points, spin-polarised, 6 steps): 3.0 min on 16 vCPUs (AMD EPYC).", "r²SCAN+rVV10 relaxation (22 atoms, 72 k-points, spin-polarised, 5 steps): 24 min on 32 vCPUs (Intel Xeon).", "r²SCAN+rVV10 single point (11 atoms, 63 k-points, light settings): 15 s on 4 vCPUs (Intel Xeon).", "r²SCAN+rVV10 single point, 3 runs (22 atoms, spin-polarised): from 16 s to 33 s (both of those: 32 k-points, light settings) on 16 vCPUs, summing to 78 s.", "r²SCAN+rVV10 relaxation, with its SCF unconverged (22 atoms, 72 k-points, spin-polarised): 4.0 min on 16 vCPUs (AMD EPYC).", "r²SCAN+rVV10 single point with band energies, 3 runs (22 atoms, spin-polarised): from 18 s (18 k-points, bands at 12 k-points) to 2.8 min (72 k-points, bands at 129 k-points) on 16 vCPUs, summing to 4.0 min.", "r²SCAN+rVV10+SOC single point with band energies, 2 runs (22 atoms, 18 k-points): 61 s (bands at 12 k-points) and 2.0 min (with a search for the band edges over many further k-points) on 16 vCPUs.", "Together these used 27 vCPU-hours."]}}